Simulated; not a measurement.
{"material": "ScGa₂ on InGaAs₂(001)", "family": "metallic compounds on III–V and II–VI semiconductors", "design": {"semiconductor": "InGaAs2", "face": "(001)", "contact": "ScGa2"}, "name": "ScGa₂ on InGaAs₂(001)", "semiconductor": "InGaAs2", "semiconductor_face": "(001)", "contact": "ScGa2", "contact_structure": "relaxed from COD 1523235", "contact_space_group": "Imma", "spin": "none, so any magnetic order is left out", "terminating_element": null, "segregated_element": null, "method": "Periodic cells of alternating semiconductor and contact, each with two interfaces and its own orientation of the contact, which takes the strain. The learned potential PET-MAD chose each cell's endings and arrangement. Our DFT code then relaxed all but the semiconductor's middle in r²SCAN (PAW, 480 eV). A barrier joins r²SCAN's Fermi level to the bulk's HSE06 band edges through the electrostatic potential in that middle, with spin–orbit coupling in the valence edge. It and the interface energy are means of the cell's two interfaces. The interface energy is against the bulk semiconductor and the strained contact, whose strain energy is the learned potential's, at the chemical potentials given, which are in the middle of any range that is left free, and against the pure element for any added atoms. That with no reservoir has each cell at the potentials that favour it least, of those that the two crystals allow with the difference between the two mixed elements held as given. A relaxation has settled once its forces are under 0.12 eV/Å and the next step promises under 0.03 eV, or once they are under 0.35 eV/Å and two steps have gained under 0.03 eV.", "check_against_measurements": {"summary": "This method failed its comparison with measurements on such contacts. Against 47 published barriers of cleanly laid contacts on III–V crystals, nearly all pure metals and two on an antimony-covered face, it was 0.30 eV off (root mean square), and 0.19 eV too low on average. The difference between two contacts on one crystal was 0.22 eV off, which is worse than the 0.17 eV of predicting none, though the difference between two semiconductors under one metal did beat that. These compounds, the ordered alloys and interface energies are unchecked. So these values are this method's, and aren't known to be a real contact's.", "properties": {}}, "notes": ["arsenic's chemical potential is against its layers as r²SCAN relaxed them, which lie much further apart than in grey arsenic", "every interface is clean and at 0 K; the search lets the outer 3 to 4 Å of each crystal mix, which for a reactive metal can take up most or all of the contact, as that may be only 11 Å thick", "the search is short and can miss the lowest arrangement, and the barriers have no image lowering or band bending", "the k-mesh is shifted to leave out the zone's centre, so states at a band's very edge aren't sampled; a negative barrier means that the Fermi level lies in the band, and its size is rough", "VASP supplied the band edges' small steps from the k-mesh to the true extrema, and the spin–orbit shift", "the two mixed elements' chemical potentials differ as the energies of formation of InAs and GaAs do, or as nearly as the contact allows", "InGaAs₂ is an ordered crystal, which stands for the alloy with equal parts"], "caution": "Some of these results are doubtful; see the notes after them.", "electron_barrier_eV": -0.22, "hole_barrier_eV": 0.74, "hse06_band_gap_eV": 0.52, "interface_energy_J_per_m2": 0.29, "interface_energy_with_no_reservoir_J_per_m2": 0.92, "values_are": "means over the cells", "cells_without_a_result": 0, "barrier_standard_error_eV": 0.14, "barrier_standard_error_is": "from the difference between a cell's two interfaces", "chemical_potentials_against_the_elements_eV": {"In": -0.36, "Ga": -0.49, "As": -0.36, "Sc": -0.93}, "cells": [{"contact_face": "(001)", "contact_strains_percent": [1.6, -5.5], "area_angstrom2": 103.5, "formula": "As52Ga72In25Sc34", "electron_barrier_eV": -0.24, "hole_barrier_eV": 0.76, "interface_energy_J_per_m2": 0.29, "rough_electron_barriers_at_the_semiconductors_upper_and_lower_faces_from_the_field_in_its_middle_eV": [-0.62, 0.14], "k_mesh": [4, 2, 1], "largest_force_eV_per_angstrom": 0.084, "relaxation_settled": true, "thickest_mixed_layer_angstrom": 0.9, "contact_atoms": 82, "contact_atoms_over_3.6_angstrom_from_the_semiconductors": 56, "structure_from_the_learned_potential": {"lattice_angstrom": [[8.308, 0.0, 0.0], [0.0, 12.462, 0.0], [-4.18, 0.777, 39.175]], "species": ["Ga", "Ga", "Ga", "Ga", "Ga", "Ga", "Ga", "Ga", "Ga", "Ga", "Ga", "Ga", "Ga", "Ga", "Ga", "Ga", "Sc", "Sc", "Sc", "Sc", "Sc", "Sc", "Sc", "Sc", "As", "As", "As", "As", "In", "In", "In", "In", "As", "As", "As", "As", "As", "In", "In", "In", "As", "Ga", "Ga", "Ga", "Ga", "Ga", "Ga", "As", "As", "As", "As", "As", "As", "In", "In", "In", "In", "In", "In", "As", "As", "As", "As", "As", "As", "Ga", "Ga", "Ga", "Ga", "Ga", "Ga", "As", "As", "As", "As", "As", "As", "In", "In", "In", "In", "In", "In", "As", "As", "As", "As", "As", "As", "Ga", "Ga", "Ga", "Ga", "Ga", "Ga", "As", "As", "As", "As", "As", "As", "In", "In", "In", "In", "In", "In", "As", "As", "As", "As", "As", "As", "Ga", "Ga", "Ga", "Ga", "Ga", "Ga", "Sc", "Sc", "As", "As", "As", "As", "As", "As", "Sc", "Sc", "Sc", "Sc", "Sc", "Sc", "Sc", "Sc", "Ga", "Ga", "Ga", "Ga", "Ga", "Ga", "Ga", "Ga", "Ga", "Ga", "Ga", "Ga", "Ga", "Ga", "Ga", "Ga", "Sc", "Sc", "Sc", "Sc", "Sc", "Sc", "Sc", "Sc", "Ga", "Ga", "Ga", "Ga", "Ga", "Ga", "Ga", "Ga", "Ga", "Ga", "Ga", "Ga", "Ga", "Ga", "Ga", "Ga", "Sc", "Sc", "Sc", "Sc", "Sc", "Sc", "Sc", "Sc"], "cartesian_positions_angstrom": [[5.497, 11.961, -15.89], [9.652, 11.964, -15.846], [9.668, 9.296, -15.824], [5.545, 9.311, -15.769], [5.503, 3.089, -15.795], [9.661, 3.085, -15.814], [9.68, 5.699, -15.771], [5.526, 5.726, -15.76], [7.562, 11.833, -14.502], [7.64, 9.334, -14.36], [3.431, 9.334, -14.401], [3.424, 11.83, -14.484], [3.397, 3.022, -14.394], [7.608, 3.016, -14.399], [3.421, 5.757, -14.31], [7.642, 5.764, -14.299], [9.623, 1.223, -13.465], [9.654, 7.524, -13.404], [5.488, 7.575, -13.398], [5.464, 1.188, -13.573], [1.399, 4.312, -12.851], [5.538, 4.428, -13.111], [9.451, 10.644, -12.06], [5.233, 10.561, -11.55], [7.403, 8.702, -11.806], [3.274, 8.738, -11.943], [7.392, 12.449, -12.087], [3.373, 12.471, -12.078], [7.266, 2.79, -11.363], [6.35, 5.996, -10.614], [4.005, 2.79, -11.316], [2.232, 6.089, -10.576], [0.681, 11.816, -9.64], [4.712, 10.397, -8.84], [3.968, 2.15, -8.696], [8.41, 6.105, -8.846], [4.271, 6.209, -8.845], [1.53, 2.134, -9.909], [7.356, 9.701, -9.182], [2.12, 10.291, -8.083], [7.567, 2.361, -8.577], [0.023, 0.382, -7.378], [8.194, 4.28, -7.254], [8.298, 8.022, -7.359], [4.376, 12.543, -7.422], [4.079, 4.226, -7.341], [4.403, 8.19, -7.42], [6.333, -0.009, -5.94], [6.123, 4.188, -5.893], [6.323, 8.271, -5.89], [2.161, 12.451, -6.049], [2.009, 4.174, -5.948], [2.167, 8.327, -6.066], [6.231, 10.385, -4.323], [6.231, 2.077, -4.323], [6.231, 6.231, -4.323], [2.077, 10.385, -4.323], [2.077, 2.077, -4.323], [2.077, 6.231, -4.323], [0.0, 10.385, -2.726], [8.308, 2.077, -2.726], [8.308, 6.231, -2.726], [4.154, 10.385, -2.726], [4.154, 2.077, -2.726], [4.154, 6.231, -2.726], [0.0, 0.0, -1.363], [8.308, 4.154, -1.363], [8.308, 8.308, -1.363], [4.154, 12.462, -1.363], [4.154, 4.154, -1.363], [4.154, 8.308, -1.363], [6.231, 0.0, 0.0], [6.231, 4.154, 0.0], [6.231, 8.308, 0.0], [2.077, 12.462, 0.0], [2.077, 4.154, 0.0], [2.077, 8.308, 0.0], [6.231, 10.385, 1.597], [6.231, 2.077, 1.597], [6.231, 6.231, 1.597], [2.077, 10.385, 1.597], [2.077, 2.077, 1.597], [2.077, 6.231, 1.597], [0.0, 10.385, 3.195], [8.308, 2.077, 3.195], [8.308, 6.231, 3.195], [4.154, 10.385, 3.195], [4.154, 2.077, 3.195], [4.154, 6.231, 3.195], [0.0, 0.0, 4.557], [8.308, 4.154, 4.557], [8.308, 8.308, 4.557], [4.154, 12.462, 4.557], [4.154, 4.154, 4.557], [4.154, 8.308, 4.557], [6.238, -0.06, 5.928], [6.235, 4.213, 5.968], [6.219, 8.363, 5.933], [2.081, 12.394, 5.968], [2.083, 4.2, 5.928], [2.066, 8.241, 5.932], [6.268, 2.044, 7.418], [2.108, 2.099, 7.421], [2.076, 10.267, 7.541], [6.226, 6.338, 7.542], [6.147, 10.392, 7.6], [1.992, 6.212, 7.597], [8.274, 10.22, 9.15], [4.117, 6.368, 9.15], [4.217, 1.999, 9.129], [0.06, 2.135, 9.135], [8.238, 6.233, 9.279], [4.085, 10.36, 9.284], [0.496, 12.342, 10.158], [4.661, 4.246, 10.158], [7.292, 4.167, 10.254], [3.147, 12.433, 10.253], [8.189, 8.27, 10.757], [4.035, 8.314, 10.759], [1.443, 2.056, 11.715], [5.588, 2.047, 11.714], [6.149, 8.235, 12.235], [1.995, 8.338, 12.235], [7.676, 0.216, 12.424], [3.527, 3.896, 12.42], [7.822, 3.887, 12.658], [3.661, 0.223, 12.665], [5.708, 10.988, 13.024], [1.559, 5.58, 13.036], [5.676, 5.459, 13.08], [1.516, 11.105, 13.072], [7.626, 2.021, 14.687], [3.478, 2.104, 14.687], [3.312, 8.288, 14.709], [7.466, 8.282, 14.71], [5.56, 0.184, 15.461], [1.404, 3.928, 15.475], [1.395, 0.195, 15.496], [5.548, 3.922, 15.516], [5.418, 10.068, 15.572], [5.413, 6.504, 15.579], [1.263, 6.507, 15.579], [1.258, 10.071, 15.571], [3.465, 0.216, 16.93], [7.617, 3.894, 16.948], [7.61, 0.211, 16.956], [3.45, 3.898, 16.972], [7.513, 6.469, 17.003], [3.355, 10.102, 16.987], [3.359, 6.472, 17.01], [7.512, 10.1, 16.994], [1.307, 8.287, 17.854], [1.364, 2.056, 17.724], [5.461, 8.286, 17.861], [5.518, 2.054, 17.729], [5.49, 5.171, 18.556], [5.487, 11.4, 18.543], [1.334, 5.172, 18.556], [1.337, 11.4, 18.547], [7.566, 6.972, 19.506], [7.569, 0.743, 19.441], [3.403, 6.973, 19.509], [3.421, 0.745, 19.428], [7.576, 3.365, 19.452], [7.569, 9.604, 19.484], [3.413, 3.365, 19.463], [3.401, 9.603, 19.483], [5.486, 6.958, 20.874], [5.49, 0.744, 20.812], [1.333, 6.959, 20.894], [1.338, 0.752, 20.8], [5.494, 3.384, 20.832], [5.49, 9.593, 20.834], [1.336, 3.397, 20.854], [1.332, 9.601, 20.866], [7.56, 5.168, 21.781], [7.558, 11.404, 21.766], [3.417, 5.17, 21.784], [3.416, 11.408, 21.742], [3.406, 2.055, 22.417], [3.42, 8.3, 22.479], [7.559, 2.054, 22.422], [7.57, 8.296, 22.469]]}, "structure_relaxed_in_r2scan": {"lattice_angstrom": [[8.308, 0.0, 0.0], [0.0, 12.462, 0.0], [-4.197, 0.729, 39.233]], "species": ["Ga", "Ga", "Ga", "Ga", "Ga", "Ga", "Ga", "Ga", "Ga", "Ga", "Ga", "Ga", "Ga", "Ga", "Ga", "Ga", "Sc", "Sc", "Sc", "Sc", "Sc", "Sc", "Sc", "Sc", "As", "As", "As", "As", "In", "In", "In", "In", "As", "As", "As", "As", "As", "In", "In", "In", "As", "Ga", "Ga", "Ga", "Ga", "Ga", "Ga", "As", "As", "As", "As", "As", "As", "In", "In", "In", "In", "In", "In", "As", "As", "As", "As", "As", "As", "Ga", "Ga", "Ga", "Ga", "Ga", "Ga", "As", "As", "As", "As", "As", "As", "In", "In", "In", "In", "In", "In", "As", "As", "As", "As", "As", "As", "Ga", "Ga", "Ga", "Ga", "Ga", "Ga", "As", "As", "As", "As", "As", "As", "In", "In", "In", "In", "In", "In", "As", "As", "As", "As", "As", "As", "Ga", "Ga", "Ga", "Ga", "Ga", "Ga", "Sc", "Sc", "As", "As", "As", "As", "As", "As", "Sc", "Sc", "Sc", "Sc", "Sc", "Sc", "Sc", "Sc", "Ga", "Ga", "Ga", "Ga", "Ga", "Ga", "Ga", "Ga", "Ga", "Ga", "Ga", "Ga", "Ga", "Ga", "Ga", "Ga", "Sc", "Sc", "Sc", "Sc", "Sc", "Sc", "Sc", "Sc", "Ga", "Ga", "Ga", "Ga", "Ga", "Ga", "Ga", "Ga", "Ga", "Ga", "Ga", "Ga", "Ga", "Ga", "Ga", "Ga", "Sc", "Sc", "Sc", "Sc", "Sc", "Sc", "Sc", "Sc"], "cartesian_positions_angstrom": [[5.516, 12.044, -15.845], [9.64, 12.066, -15.812], [9.646, 9.285, -15.799], [5.566, 9.282, -15.792], [5.508, 3.089, -15.792], [9.664, 3.087, -15.797], [9.69, 5.81, -15.755], [5.524, 5.842, -15.746], [7.578, 11.893, -14.459], [7.621, 9.359, -14.356], [3.45, 9.38, -14.504], [3.418, 11.933, -14.509], [3.405, 3.091, -14.378], [7.612, 3.087, -14.39], [3.42, 5.815, -14.297], [7.652, 5.814, -14.302], [9.626, 1.282, -13.432], [9.638, 7.582, -13.354], [5.509, 7.624, -13.352], [5.456, 1.245, -13.514], [1.436, 4.391, -12.795], [5.572, 4.486, -13.094], [9.412, 10.741, -11.976], [5.267, 10.645, -11.536], [7.411, 8.785, -11.777], [3.3, 8.851, -12.058], [7.379, 12.525, -12.077], [3.364, 12.525, -12.103], [7.32, 2.894, -11.308], [6.266, 6.036, -10.577], [3.973, 2.975, -11.262], [2.088, 6.223, -10.418], [1.098, 11.609, -9.392], [4.72, 10.446, -8.814], [4.06, 2.109, -8.689], [8.27, 6.081, -8.745], [4.226, 6.19, -8.755], [1.601, 1.941, -9.882], [7.373, 9.843, -9.094], [2.279, 9.132, -9.331], [7.601, 2.196, -8.593], [0.081, 0.234, -7.32], [8.148, 4.173, -7.269], [8.312, 8.072, -7.346], [4.257, 12.472, -7.374], [4.034, 4.18, -7.312], [4.332, 8.209, -7.32], [6.302, -0.026, -5.938], [6.098, 4.166, -5.879], [6.317, 8.287, -5.864], [2.161, 12.47, -5.948], [1.964, 4.157, -5.925], [2.135, 8.324, -5.997], [6.231, 10.385, -4.323], [6.231, 2.077, -4.323], [6.231, 6.231, -4.323], [2.077, 10.385, -4.323], [2.077, 2.077, -4.323], [2.077, 6.231, -4.323], [0.0, 10.385, -2.726], [8.308, 2.077, -2.726], [8.308, 6.231, -2.726], [4.154, 10.385, -2.726], [4.154, 2.077, -2.726], [4.154, 6.231, -2.726], [0.0, 0.0, -1.363], [8.308, 4.154, -1.363], [8.308, 8.308, -1.363], [4.154, 12.462, -1.363], [4.154, 4.154, -1.363], [4.154, 8.308, -1.363], [6.231, 0.0, 0.0], [6.231, 4.154, 0.0], [6.231, 8.308, 0.0], [2.077, 12.462, 0.0], [2.077, 4.154, 0.0], [2.077, 8.308, 0.0], [6.231, 10.385, 1.597], [6.231, 2.077, 1.597], [6.231, 6.231, 1.597], [2.077, 10.385, 1.597], [2.077, 2.077, 1.597], [2.077, 6.231, 1.597], [0.0, 10.385, 3.195], [8.308, 2.077, 3.195], [8.308, 6.231, 3.195], [4.154, 10.385, 3.195], [4.154, 2.077, 3.195], [4.154, 6.231, 3.195], [0.0, 0.0, 4.557], [8.308, 4.154, 4.557], [8.308, 8.308, 4.557], [4.154, 12.462, 4.557], [4.154, 4.154, 4.557], [4.154, 8.308, 4.557], [6.245, -0.035, 5.912], [6.244, 4.204, 5.957], [6.219, 8.385, 5.915], [2.09, 12.406, 5.957], [2.091, 4.182, 5.912], [2.065, 8.225, 5.914], [6.346, 2.046, 7.447], [2.19, 2.1, 7.45], [2.069, 10.257, 7.514], [6.223, 6.351, 7.516], [6.15, 10.418, 7.593], [1.998, 6.191, 7.592], [8.278, 10.229, 9.122], [4.123, 6.37, 9.123], [4.306, 1.995, 9.105], [0.15, 2.142, 9.106], [8.228, 6.251, 9.23], [4.072, 10.35, 9.231], [0.547, 12.335, 10.165], [4.708, 4.262, 10.164], [7.316, 4.156, 10.217], [3.16, 12.444, 10.221], [8.183, 8.276, 10.723], [4.03, 8.322, 10.723], [1.386, 2.06, 11.755], [5.533, 2.058, 11.746], [6.141, 8.263, 12.182], [1.988, 8.33, 12.182], [7.639, 0.255, 12.389], [3.49, 3.868, 12.385], [7.78, 3.909, 12.619], [3.62, 0.213, 12.625], [5.716, 11.082, 13.144], [1.566, 5.503, 13.135], [5.622, 5.394, 13.155], [1.462, 11.181, 13.155], [7.623, 2.024, 14.639], [3.472, 2.09, 14.642], [3.255, 8.29, 14.67], [7.405, 8.29, 14.669], [5.528, 0.223, 15.541], [1.374, 3.88, 15.524], [1.368, 0.238, 15.572], [5.522, 3.869, 15.564], [5.381, 10.027, 15.602], [5.377, 6.543, 15.59], [1.226, 6.544, 15.596], [1.22, 10.038, 15.593], [3.436, 0.248, 16.982], [7.592, 3.879, 16.969], [7.579, 0.238, 16.999], [3.422, 3.883, 16.98], [7.487, 6.5, 16.994], [3.328, 10.086, 16.999], [3.332, 6.506, 16.994], [7.486, 10.08, 17.003], [1.286, 8.288, 17.977], [1.337, 2.066, 17.878], [5.442, 8.285, 17.978], [5.494, 2.06, 17.876], [5.466, 5.175, 18.518], [5.463, 11.404, 18.555], [1.316, 5.177, 18.52], [1.32, 11.402, 18.559], [7.548, 6.936, 19.537], [7.552, 0.72, 19.514], [3.39, 6.932, 19.533], [3.395, 0.728, 19.5], [7.554, 3.405, 19.5], [7.544, 9.63, 19.525], [3.395, 3.408, 19.507], [3.385, 9.619, 19.529], [5.47, 6.901, 20.895], [5.47, 0.712, 20.878], [1.324, 6.906, 20.905], [1.319, 0.712, 20.876], [5.474, 3.458, 20.867], [5.472, 9.646, 20.886], [1.319, 3.457, 20.88], [1.312, 9.645, 20.895], [7.55, 5.181, 21.929], [7.54, 11.4, 21.932], [3.397, 5.188, 21.931], [3.4, 11.401, 21.883], [3.39, 2.079, 22.397], [3.408, 8.282, 22.453], [7.543, 2.083, 22.387], [7.55, 8.28, 22.414]]}}, {"contact_face": "(011)", "contact_strains_percent": [4.1, -5.2], "area_angstrom2": 103.5, "formula": "As54Ga71In24Sc32", "electron_barrier_eV": -0.09, "hole_barrier_eV": 0.61, "interface_energy_J_per_m2": 0.16, "rough_electron_barriers_at_the_semiconductors_upper_and_lower_faces_from_the_field_in_its_middle_eV": [-0.25, 0.06], "k_mesh": [4, 2, 1], "largest_force_eV_per_angstrom": 0.061, "relaxation_settled": true, "thickest_mixed_layer_angstrom": 2.2, "contact_atoms": 79, "contact_atoms_over_3.6_angstrom_from_the_semiconductors": 45, "structure_from_the_learned_potential": {"lattice_angstrom": [[8.308, 0.0, 0.0], [0.0, 12.462, 0.0], [-3.428, 0.813, 38.834]], "species": ["Ga", "Ga", "Ga", "Ga", "Ga", "Ga", "Ga", "Ga", "Sc", "Sc", "Sc", "Ga", "Sc", "Sc", "Ga", "As", "Sc", "Sc", "Sc", "Sc", "Ga", "Sc", "Ga", "Ga", "As", "As", "As", "As", "Sc", "As", "In", "In", "In", "In", "In", "In", "As", "As", "As", "As", "As", "As", "Ga", "Ga", "Ga", "Ga", "Ga", "Ga", "As", "As", "As", "As", "As", "As", "In", "In", "In", "In", "In", "In", "As", "As", "As", "As", "As", "As", "Ga", "Ga", "Ga", "Ga", "Ga", "Ga", "As", "As", "As", "As", "As", "As", "In", "In", "In", "In", "In", "In", "As", "As", "As", "As", "As", "As", "Ga", "Ga", "Ga", "Ga", "Ga", "Ga", "As", "As", "As", "As", "As", "As", "In", "In", "In", "In", "In", "In", "As", "As", "As", "As", "As", "As", "Ga", "Ga", "Ga", "Ga", "Ga", "Ga", "Sc", "As", "As", "As", "Ga", "As", "As", "Ga", "Ga", "Sc", "Sc", "Sc", "Sc", "Sc", "As", "Ga", "Ga", "Sc", "Ga", "Sc", "Sc", "Ga", "Sc", "Sc", "Ga", "Ga", "Ga", "Ga", "Ga", "Ga", "Ga", "Ga", "Ga", "Ga", "Ga", "Ga", "Ga", "Ga", "Ga", "Ga", "Ga", "Sc", "Sc", "Sc", "Sc", "Sc", "Sc", "Sc", "Sc", "Sc", "Sc", "Ga", "Ga", "Ga", "Ga", "Ga", "Ga", "Ga", "Ga", "Ga", "Ga"], "cartesian_positions_angstrom": [[3.389, 4.553, -16.158], [6.771, 2.065, -16.086], [1.679, 12.011, -16.089], [8.371, 7.101, -15.996], [5.249, 9.483, -15.977], [4.038, 11.553, -15.378], [5.683, 4.092, -15.165], [2.446, 6.604, -15.204], [2.189, 9.359, -15.133], [3.785, 1.929, -15.174], [0.521, 4.374, -15.11], [0.786, 1.584, -15.04], [7.026, 11.869, -15.059], [5.602, 6.92, -15.001], [7.613, 9.196, -14.769], [4.84, 0.26, -13.283], [3.512, 4.772, -13.222], [6.856, 2.273, -13.148], [0.657, 7.06, -13.127], [5.156, 9.984, -13.128], [6.658, 5.273, -13.077], [2.236, 12.176, -13.053], [2.102, 2.479, -12.984], [3.772, 7.446, -12.991], [2.475, 9.472, -12.378], [7.954, -0.054, -12.584], [0.649, 4.386, -12.322], [6.58, 7.86, -12.04], [8.224, 9.967, -11.825], [5.355, 3.933, -11.411], [2.312, 6.178, -10.497], [2.121, 1.547, -10.379], [5.974, 11.12, -10.347], [6.116, 1.612, -10.056], [2.262, 11.104, -10.005], [6.242, 6.093, -10.019], [8.237, 10.368, -8.897], [0.193, 6.218, -8.766], [4.02, 2.066, -8.569], [0.054, 2.063, -8.77], [4.112, 6.256, -8.562], [4.221, 10.43, -8.492], [-0.018, 0.002, -7.378], [8.384, 4.132, -7.353], [8.321, 8.32, -7.403], [4.117, 12.5, -7.152], [4.152, 4.143, -7.243], [4.14, 8.324, -7.205], [6.257, 0.004, -5.921], [6.281, 4.157, -5.961], [6.275, 8.304, -5.947], [2.004, 12.449, -5.901], [2.084, 4.153, -5.903], [2.033, 8.323, -5.93], [6.231, 10.385, -4.323], [6.231, 2.077, -4.323], [6.231, 6.231, -4.323], [2.077, 10.385, -4.323], [2.077, 2.077, -4.323], [2.077, 6.231, -4.323], [0.0, 10.385, -2.726], [8.308, 2.077, -2.726], [8.308, 6.231, -2.726], [4.154, 10.385, -2.726], [4.154, 2.077, -2.726], [4.154, 6.231, -2.726], [0.0, 0.0, -1.363], [8.308, 4.154, -1.363], [8.308, 8.308, -1.363], [4.154, 12.462, -1.363], [4.154, 4.154, -1.363], [4.154, 8.308, -1.363], [6.231, 0.0, 0.0], [6.231, 4.154, 0.0], [6.231, 8.308, 0.0], [2.077, 12.462, 0.0], [2.077, 4.154, 0.0], [2.077, 8.308, 0.0], [6.231, 10.385, 1.597], [6.231, 2.077, 1.597], [6.231, 6.231, 1.597], [2.077, 10.385, 1.597], [2.077, 2.077, 1.597], [2.077, 6.231, 1.597], [0.0, 10.385, 3.195], [8.308, 2.077, 3.195], [8.308, 6.231, 3.195], [4.154, 10.385, 3.195], [4.154, 2.077, 3.195], [4.154, 6.231, 3.195], [0.0, 0.0, 4.557], [8.308, 4.154, 4.557], [8.308, 8.308, 4.557], [4.154, 12.462, 4.557], [4.154, 4.154, 4.557], [4.154, 8.308, 4.557], [6.214, -0.018, 5.959], [6.225, 4.126, 5.903], [6.217, 8.296, 5.872], [2.089, 12.432, 5.972], [2.092, 4.189, 5.965], [2.095, 8.318, 5.95], [6.256, 6.216, 7.42], [6.149, 10.32, 7.5], [6.207, 2.089, 7.527], [2.129, 2.083, 7.512], [2.081, 6.274, 7.585], [2.13, 10.359, 7.609], [8.253, 10.295, 9.055], [4.248, 6.216, 9.082], [8.237, 6.393, 9.108], [0.027, 2.155, 9.156], [4.18, 10.314, 9.292], [4.163, 1.99, 9.364], [7.695, 12.374, 10.19], [7.392, 8.399, 10.399], [8.156, 4.345, 10.386], [5.219, 12.297, 10.4], [4.876, 8.191, 10.469], [4.407, 4.231, 10.53], [2.113, 2.068, 11.308], [1.982, 4.73, 11.7], [0.747, 0.019, 12.175], [6.433, 4.124, 12.174], [3.958, 7.06, 12.548], [7.856, 8.356, 12.871], [5.304, 12.019, 12.939], [3.918, 1.556, 13.496], [6.302, 6.422, 13.543], [7.292, 1.561, 13.5], [5.548, 9.399, 13.556], [1.279, 6.554, 13.611], [4.108, 4.307, 13.601], [2.622, 11.565, 13.716], [2.806, 8.903, 13.745], [0.928, 3.605, 13.725], [0.301, 12.157, 15.386], [0.651, 9.424, 15.47], [5.344, 2.351, 15.511], [4.058, 7.007, 15.551], [7.286, 4.52, 15.556], [2.154, 4.806, 15.644], [5.601, 12.061, 15.674], [2.295, 2.007, 15.688], [7.068, 7.244, 15.819], [3.789, 9.841, 15.901], [6.166, 9.417, 16.525], [7.699, 1.778, 16.483], [2.621, 11.884, 16.611], [1.133, 6.848, 16.595], [4.432, 4.343, 16.611], [5.911, 5.985, 17.791], [7.699, 11.034, 17.701], [0.912, 3.508, 17.669], [2.626, 8.49, 17.756], [4.284, 1.061, 17.718], [3.272, 3.086, 18.665], [4.981, 8.084, 18.655], [6.607, 0.577, 18.613], [8.267, 5.573, 18.623], [1.658, 10.554, 18.692], [6.398, 3.369, 18.658], [8.069, 8.39, 18.71], [1.416, 0.894, 18.704], [3.094, 5.874, 18.712], [4.775, 10.87, 18.732], [6.281, 6.336, 20.659], [7.92, 11.32, 20.626], [1.281, 3.855, 20.595], [2.967, 8.826, 20.65], [4.647, 1.336, 20.654], [1.093, 6.65, 20.67], [2.762, 11.632, 20.727], [4.41, 4.147, 20.712], [6.098, 9.125, 20.727], [7.718, 1.649, 20.65], [6.724, 3.678, 21.588], [0.171, 8.722, 21.66], [1.766, 1.262, 21.56], [3.419, 6.214, 21.651], [5.036, 11.125, 21.702]]}, "structure_relaxed_in_r2scan": {"lattice_angstrom": [[8.308, 0.0, 0.0], [0.0, 12.462, 0.0], [-3.513, 0.861, 38.833]], "species": ["Ga", "Ga", "Ga", "Ga", "Ga", "Ga", "Ga", "Ga", "Sc", "Sc", "Sc", "Ga", "Sc", "Sc", "Ga", "As", "Sc", "Sc", "Sc", "Sc", "Ga", "Sc", "Ga", "Ga", "As", "As", "As", "As", "Sc", "As", "In", "In", "In", "In", "In", "In", "As", "As", "As", "As", "As", "As", "Ga", "Ga", "Ga", "Ga", "Ga", "Ga", "As", "As", "As", "As", "As", "As", "In", "In", "In", "In", "In", "In", "As", "As", "As", "As", "As", "As", "Ga", "Ga", "Ga", "Ga", "Ga", "Ga", "As", "As", "As", "As", "As", "As", "In", "In", "In", "In", "In", "In", "As", "As", "As", "As", "As", "As", "Ga", "Ga", "Ga", "Ga", "Ga", "Ga", "As", "As", "As", "As", "As", "As", "In", "In", "In", "In", "In", "In", "As", "As", "As", "As", "As", "As", "Ga", "Ga", "Ga", "Ga", "Ga", "Ga", "Sc", "As", "As", "As", "Ga", "As", "As", "Ga", "Ga", "Sc", "Sc", "Sc", "Sc", "Sc", "As", "Ga", "Ga", "Sc", "Ga", "Sc", "Sc", "Ga", "Sc", "Sc", "Ga", "Ga", "Ga", "Ga", "Ga", "Ga", "Ga", "Ga", "Ga", "Ga", "Ga", "Ga", "Ga", "Ga", "Ga", "Ga", "Ga", "Sc", "Sc", "Sc", "Sc", "Sc", "Sc", "Sc", "Sc", "Sc", "Sc", "Ga", "Ga", "Ga", "Ga", "Ga", "Ga", "Ga", "Ga", "Ga", "Ga"], "cartesian_positions_angstrom": [[3.415, 4.493, -16.159], [6.774, 2.032, -16.134], [1.763, 12.002, -16.112], [8.399, 7.058, -15.965], [5.254, 9.444, -15.993], [4.081, 11.488, -15.358], [5.685, 4.026, -15.19], [2.465, 6.541, -15.254], [2.235, 9.316, -15.113], [3.802, 1.865, -15.185], [0.563, 4.317, -15.112], [0.754, 1.515, -15.09], [7.049, 11.858, -15.032], [5.658, 6.876, -15.018], [7.584, 9.16, -14.772], [4.9, 0.182, -13.287], [3.603, 4.672, -13.224], [6.808, 2.282, -13.145], [0.675, 7.025, -13.13], [5.128, 9.886, -13.123], [6.618, 5.256, -13.093], [2.294, 12.128, -13.0], [2.036, 2.431, -13.04], [3.716, 7.388, -13.138], [2.444, 9.429, -12.35], [8.021, 0.009, -12.601], [0.67, 4.378, -12.354], [6.607, 7.851, -12.064], [8.22, 9.973, -11.776], [5.388, 3.93, -11.358], [2.245, 6.403, -10.536], [2.123, 1.516, -10.404], [5.919, 11.213, -10.434], [6.109, 1.608, -10.044], [2.239, 11.052, -9.974], [6.239, 6.109, -10.002], [8.201, 10.367, -8.857], [0.185, 6.213, -8.716], [4.005, 2.089, -8.563], [0.06, 2.071, -8.756], [4.068, 6.298, -8.592], [4.256, 10.441, -8.493], [-0.022, 0.008, -7.377], [8.371, 4.124, -7.336], [8.313, 8.316, -7.388], [4.111, 12.514, -7.161], [4.125, 4.171, -7.268], [4.13, 8.335, -7.208], [6.252, 0.006, -5.912], [6.257, 4.159, -5.961], [6.26, 8.308, -5.937], [2.0, 12.454, -5.894], [2.076, 4.159, -5.891], [2.031, 8.325, -5.916], [6.231, 10.385, -4.323], [6.231, 2.077, -4.323], [6.231, 6.231, -4.323], [2.077, 10.385, -4.323], [2.077, 2.077, -4.323], [2.077, 6.231, -4.323], [0.0, 10.385, -2.726], [8.308, 2.077, -2.726], [8.308, 6.231, -2.726], [4.154, 10.385, -2.726], [4.154, 2.077, -2.726], [4.154, 6.231, -2.726], [0.0, 0.0, -1.363], [8.308, 4.154, -1.363], [8.308, 8.308, -1.363], [4.154, 12.462, -1.363], [4.154, 4.154, -1.363], [4.154, 8.308, -1.363], [6.231, 0.0, 0.0], [6.231, 4.154, 0.0], [6.231, 8.308, 0.0], [2.077, 12.462, 0.0], [2.077, 4.154, 0.0], [2.077, 8.308, 0.0], [6.231, 10.385, 1.597], [6.231, 2.077, 1.597], [6.231, 6.231, 1.597], [2.077, 10.385, 1.597], [2.077, 2.077, 1.597], [2.077, 6.231, 1.597], [0.0, 10.385, 3.195], [8.308, 2.077, 3.195], [8.308, 6.231, 3.195], [4.154, 10.385, 3.195], [4.154, 2.077, 3.195], [4.154, 6.231, 3.195], [0.0, 0.0, 4.557], [8.308, 4.154, 4.557], [8.308, 8.308, 4.557], [4.154, 12.462, 4.557], [4.154, 4.154, 4.557], [4.154, 8.308, 4.557], [6.217, -0.0, 5.96], [6.228, 4.123, 5.886], [6.222, 8.298, 5.878], [2.086, 12.436, 5.96], [2.091, 4.178, 5.95], [2.095, 8.322, 5.944], [6.25, 6.2, 7.429], [6.176, 10.333, 7.51], [6.196, 2.111, 7.548], [2.153, 2.08, 7.525], [2.104, 6.259, 7.576], [2.138, 10.369, 7.61], [8.277, 10.315, 9.079], [4.251, 6.155, 9.089], [8.257, 6.37, 9.087], [0.037, 2.183, 9.129], [4.194, 10.302, 9.278], [4.159, 2.007, 9.355], [7.737, 12.437, 10.2], [7.374, 8.372, 10.36], [8.215, 4.334, 10.415], [5.241, 12.317, 10.361], [4.868, 8.158, 10.449], [4.425, 4.221, 10.686], [2.193, 2.083, 11.468], [2.012, 4.82, 11.679], [0.719, 0.049, 12.245], [6.712, 4.202, 12.439], [3.972, 7.037, 12.539], [7.83, 8.402, 12.824], [5.347, 11.945, 12.892], [4.115, 1.504, 13.514], [6.299, 6.489, 13.556], [7.273, 1.615, 13.537], [5.509, 9.371, 13.601], [1.233, 6.582, 13.586], [4.16, 4.265, 13.558], [2.658, 11.567, 13.691], [2.79, 8.9, 13.718], [1.042, 3.598, 13.64], [0.347, 12.186, 15.423], [0.596, 9.423, 15.378], [5.384, 2.344, 15.576], [4.053, 7.019, 15.527], [7.311, 4.516, 15.475], [2.114, 4.812, 15.626], [5.566, 12.041, 15.647], [2.304, 2.003, 15.607], [7.072, 7.219, 15.835], [3.736, 9.827, 15.89], [6.122, 9.39, 16.439], [7.726, 1.799, 16.44], [2.661, 11.891, 16.579], [1.135, 6.863, 16.552], [4.428, 4.374, 16.49], [5.882, 5.976, 17.77], [7.641, 11.011, 17.647], [0.9, 3.507, 17.663], [2.593, 8.495, 17.758], [4.267, 1.041, 17.745], [3.252, 3.075, 18.64], [4.941, 8.056, 18.66], [6.596, 0.541, 18.619], [8.232, 5.569, 18.602], [1.61, 10.562, 18.668], [6.348, 3.357, 18.625], [8.038, 8.394, 18.675], [1.383, 0.892, 18.678], [3.068, 5.866, 18.685], [4.757, 10.856, 18.711], [6.256, 6.353, 20.631], [7.924, 11.339, 20.629], [1.25, 3.865, 20.576], [2.945, 8.84, 20.646], [4.633, 1.349, 20.645], [1.065, 6.661, 20.647], [2.761, 11.64, 20.705], [4.372, 4.179, 20.673], [6.074, 9.171, 20.691], [7.681, 1.681, 20.624], [6.679, 3.703, 21.544], [0.128, 8.722, 21.612], [1.725, 1.242, 21.533], [3.38, 6.224, 21.631], [5.028, 11.144, 21.73]]}}, {"contact_face": "(010)", "contact_strains_percent": [5.6, 1.6], "area_angstrom2": 69.0, "formula": "As36Ga44In16Sc19", "electron_barrier_eV": -0.34, "hole_barrier_eV": 0.86, "interface_energy_J_per_m2": 0.42, "rough_electron_barriers_at_the_semiconductors_upper_and_lower_faces_from_the_field_in_its_middle_eV": [-0.45, -0.23], "k_mesh": [4, 4, 1], "largest_force_eV_per_angstrom": 0.103, "relaxation_settled": true, "thickest_mixed_layer_angstrom": 2.4, "contact_atoms": 47, "contact_atoms_over_3.6_angstrom_from_the_semiconductors": 31, "structure_from_the_learned_potential": {"lattice_angstrom": [[8.308, 0.0, 0.0], [0.0, 8.308, 0.0], [1.989, -3.836, 37.922]], "species": ["Ga", "Ga", "Ga", "Ga", "Ga", "Ga", "Ga", "Ga", "Sc", "Sc", "Sc", "Sc", "Ga", "Ga", "Ga", "As", "As", "As", "As", "Sc", "In", "Sc", "In", "In", "As", "As", "As", "As", "In", "Ga", "Ga", "Ga", "Ga", "As", "As", "As", "As", "In", "In", "In", "In", "As", "As", "As", "As", "Ga", "Ga", "Ga", "Ga", "As", "As", "As", "As", "In", "In", "In", "In", "As", "As", "As", "As", "Ga", "Ga", "Ga", "Ga", "As", "As", "As", "As", "In", "In", "In", "In", "As", "As", "As", "As", "Ga", "Ga", "Ga", "Ga", "As", "As", "Sc", "As", "As", "Ga", "Sc", "Sc", "Sc", "Sc", "Ga", "Ga", "Ga", "Ga", "Ga", "Ga", "Ga", "Ga", "Sc", "Sc", "Sc", "Sc", "Ga", "Ga", "Ga", "Ga", "Ga", "Ga", "Ga", "Ga", "Sc", "Sc", "Sc", "Sc"], "cartesian_positions_angstrom": [[2.55, 3.801, -16.166], [2.678, 7.946, -16.227], [4.134, 1.74, -16.209], [4.144, 5.866, -16.143], [6.752, 1.718, -15.779], [8.262, -0.322, -15.77], [8.194, 3.841, -15.634], [6.691, 5.965, -15.66], [5.351, 3.787, -14.373], [4.964, 8.041, -14.233], [1.727, 1.458, -14.199], [2.001, 6.094, -14.013], [7.758, 5.046, -13.329], [8.0, 7.562, -13.283], [7.368, 2.039, -13.16], [2.976, 3.703, -13.44], [2.95, 8.074, -12.353], [6.106, 4.111, -11.673], [6.32, 8.385, -11.637], [4.224, 2.023, -11.698], [9.503, 3.586, -11.467], [0.73, 0.676, -10.999], [2.09, 6.052, -10.409], [6.146, 6.236, -10.04], [0.053, 6.35, -8.661], [0.444, 2.011, -8.608], [3.912, 2.072, -8.889], [4.011, 6.226, -8.618], [6.427, 2.2, -9.65], [-0.028, 0.028, -7.174], [8.398, 4.201, -7.297], [4.083, 0.056, -7.344], [4.141, 4.1, -7.338], [6.153, 8.32, -5.942], [6.258, 4.138, -5.993], [2.076, 0.004, -5.896], [2.122, 4.152, -5.912], [6.231, 6.231, -4.323], [6.231, 2.077, -4.323], [2.077, 6.231, -4.323], [2.077, 2.077, -4.323], [0.0, 6.231, -2.726], [8.308, 2.077, -2.726], [4.154, 6.231, -2.726], [4.154, 2.077, -2.726], [0.0, 0.0, -1.363], [8.308, 4.154, -1.363], [4.154, 0.0, -1.363], [4.154, 4.154, -1.363], [6.231, 8.308, 0.0], [6.231, 4.154, 0.0], [2.077, 0.0, 0.0], [2.077, 4.154, 0.0], [6.231, 6.231, 1.597], [6.231, 2.077, 1.597], [2.077, 6.231, 1.597], [2.077, 2.077, 1.597], [0.0, 6.231, 3.195], [8.308, 2.077, 3.195], [4.154, 6.231, 3.195], [4.154, 2.077, 3.195], [0.0, 0.0, 4.557], [8.308, 4.154, 4.557], [4.154, 0.0, 4.557], [4.154, 4.154, 4.557], [6.214, 8.286, 5.959], [6.214, 4.168, 5.959], [2.094, -0.02, 5.926], [2.094, 4.161, 5.927], [2.244, 2.07, 7.463], [6.115, 2.073, 7.514], [2.128, 6.225, 7.521], [6.166, 6.227, 7.587], [0.053, 2.061, 8.894], [0.026, 6.221, 9.107], [4.098, 6.221, 9.241], [4.142, 2.068, 9.29], [0.007, 3.923, 10.37], [0.012, 0.206, 10.378], [4.076, 8.276, 10.658], [4.07, 4.164, 10.66], [6.315, 4.253, 11.858], [6.317, 8.18, 11.865], [8.244, 6.217, 11.863], [1.894, 4.168, 12.113], [1.904, 8.264, 12.117], [5.421, 2.072, 12.939], [2.7, 2.064, 13.769], [2.672, 6.212, 13.848], [7.92, 3.86, 14.006], [7.919, 0.266, 14.007], [0.236, 6.217, 15.474], [4.562, 0.036, 15.128], [4.56, 4.09, 15.126], [5.921, 6.216, 15.285], [6.17, 2.064, 15.431], [2.0, 8.188, 15.886], [1.998, 4.243, 15.881], [0.662, 2.063, 15.893], [3.767, 6.208, 17.206], [3.777, 2.074, 17.169], [6.881, -0.071, 17.15], [6.86, 4.192, 17.164], [0.47, 6.219, 18.36], [0.46, 2.061, 18.48], [1.973, -0.021, 18.501], [1.976, 4.15, 18.491], [4.609, -0.002, 19.022], [4.58, 4.132, 19.094], [6.126, 2.069, 19.106], [6.101, 6.212, 19.088], [7.904, -0.019, 20.318], [7.929, 4.141, 20.318], [2.792, 2.036, 20.392], [2.813, 6.256, 20.418]]}, "structure_relaxed_in_r2scan": {"lattice_angstrom": [[8.308, 0.0, 0.0], [0.0, 8.308, 0.0], [1.982, -3.842, 37.95]], "species": ["Ga", "Ga", "Ga", "Ga", "Ga", "Ga", "Ga", "Ga", "Sc", "Sc", "Sc", "Sc", "Ga", "Ga", "Ga", "As", "As", "As", "As", "Sc", "In", "Sc", "In", "In", "As", "As", "As", "As", "In", "Ga", "Ga", "Ga", "Ga", "As", "As", "As", "As", "In", "In", "In", "In", "As", "As", "As", "As", "Ga", "Ga", "Ga", "Ga", "As", "As", "As", "As", "In", "In", "In", "In", "As", "As", "As", "As", "Ga", "Ga", "Ga", "Ga", "As", "As", "As", "As", "In", "In", "In", "In", "As", "As", "As", "As", "Ga", "Ga", "Ga", "Ga", "As", "As", "Sc", "As", "As", "Ga", "Sc", "Sc", "Sc", "Sc", "Ga", "Ga", "Ga", "Ga", "Ga", "Ga", "Ga", "Ga", "Sc", "Sc", "Sc", "Sc", "Ga", "Ga", "Ga", "Ga", "Ga", "Ga", "Ga", "Ga", "Sc", "Sc", "Sc", "Sc"], "cartesian_positions_angstrom": [[2.548, 3.842, -16.177], [2.693, 7.928, -16.244], [4.103, 1.757, -16.237], [4.201, 5.877, -16.151], [6.692, 1.711, -15.9], [8.328, -0.296, -15.819], [8.208, 3.821, -15.612], [6.723, 6.009, -15.582], [5.335, 3.771, -14.376], [5.005, 8.122, -14.188], [1.788, 1.514, -14.232], [1.961, 6.098, -14.046], [7.77, 4.94, -13.254], [7.933, 7.524, -13.328], [7.402, 1.972, -13.364], [2.96, 3.755, -13.432], [2.923, 8.105, -12.398], [6.006, 4.116, -11.62], [6.332, 8.379, -11.586], [4.168, 2.052, -11.702], [9.488, 3.569, -11.448], [0.714, 0.683, -11.062], [2.128, 6.045, -10.488], [6.167, 6.239, -10.029], [0.09, 6.33, -8.658], [0.428, 2.003, -8.604], [3.909, 2.069, -8.833], [4.011, 6.243, -8.61], [6.416, 2.205, -9.678], [-0.032, 0.02, -7.185], [8.399, 4.182, -7.318], [4.092, 0.059, -7.341], [4.15, 4.106, -7.349], [6.159, 8.315, -5.915], [6.263, 4.145, -5.974], [2.076, -0.001, -5.882], [2.12, 4.152, -5.904], [6.231, 6.231, -4.323], [6.231, 2.077, -4.323], [2.077, 6.231, -4.323], [2.077, 2.077, -4.323], [0.0, 6.231, -2.726], [8.308, 2.077, -2.726], [4.154, 6.231, -2.726], [4.154, 2.077, -2.726], [0.0, 0.0, -1.363], [8.308, 4.154, -1.363], [4.154, 0.0, -1.363], [4.154, 4.154, -1.363], [6.231, 8.308, 0.0], [6.231, 4.154, 0.0], [2.077, 0.0, 0.0], [2.077, 4.154, 0.0], [6.231, 6.231, 1.597], [6.231, 2.077, 1.597], [2.077, 6.231, 1.597], [2.077, 2.077, 1.597], [0.0, 6.231, 3.195], [8.308, 2.077, 3.195], [4.154, 6.231, 3.195], [4.154, 2.077, 3.195], [0.0, 0.0, 4.557], [8.308, 4.154, 4.557], [4.154, 0.0, 4.557], [4.154, 4.154, 4.557], [6.215, 8.285, 5.945], [6.215, 4.169, 5.944], [2.093, -0.021, 5.91], [2.093, 4.168, 5.91], [2.232, 2.073, 7.46], [6.117, 2.073, 7.523], [2.13, 6.227, 7.533], [6.172, 6.225, 7.602], [0.054, 2.066, 8.888], [0.032, 6.214, 9.078], [4.106, 6.224, 9.234], [4.131, 2.07, 9.259], [0.012, 3.956, 10.361], [0.014, 0.173, 10.357], [4.072, 8.292, 10.672], [4.069, 4.156, 10.672], [6.315, 4.246, 11.834], [6.319, 8.195, 11.834], [8.207, 6.224, 11.965], [1.904, 4.176, 12.129], [1.904, 8.266, 12.124], [5.455, 2.065, 12.988], [2.722, 2.062, 13.824], [2.682, 6.221, 13.873], [7.928, 3.804, 13.999], [7.954, 0.336, 13.99], [0.211, 6.227, 15.468], [4.539, 0.033, 15.171], [4.544, 4.09, 15.187], [5.939, 6.217, 15.224], [6.175, 2.06, 15.433], [1.97, 8.195, 15.872], [1.97, 4.255, 15.884], [0.623, 2.069, 15.906], [3.8, 6.215, 17.174], [3.778, 2.068, 17.172], [6.854, -0.095, 17.151], [6.862, 4.224, 17.152], [0.438, 6.216, 18.373], [0.447, 2.055, 18.517], [1.974, -0.026, 18.488], [1.99, 4.15, 18.499], [4.572, 0.007, 19.06], [4.569, 4.132, 19.096], [6.137, 2.065, 19.089], [6.127, 6.222, 19.107], [7.936, 0.002, 20.348], [7.917, 4.12, 20.316], [2.743, 2.012, 20.41], [2.826, 6.274, 20.412]]}}], "notes_on_the_results": {"notes": ["at electron barriers under 0.17 eV the Fermi level is inside r²SCAN's own conduction band, whose electrons may hold the barrier up", "in 2 of its 3 cells the two crystals have mixed, so the interface isn't abrupt: the barrier there is that of the mixed layer found, and not of the contact's own crystal and face, and the interface energy includes the heat of that reaction, as far as this thin cell and short search let it go", "the search could add or remove atoms at the chemical potentials given, as if from a reservoir, and the interface energy includes what that gained; had the two crystals been their only source, with pure elements left over or the alloy's proportions shifted, the same cells would give 0.92 J/m², or less if those elements reacted in turn", "along (001) this ordered alloy is a stack of pure planes, and the search tried only three of each face's four endings, so which parent compound's layer meets the contact, and a surplus of up to a plane, may come from that limit or from only a slight preference", "the calculated gap is 0.2 to 0.4 eV narrower than the measured one"]}, "run_times": ["structure search with the learned potential PET-MAD, 3 runs (115 to 183 atoms): 513 to 830 s each on 16 vCPUs (AMD EPYC, Intel Xeon).", "r²SCAN relaxation in our DFT code, 2 runs (181 to 183 atoms): 277 to 303 s each on 60 vCPUs (AMD EPYC, Intel Xeon).", "r²SCAN single point in our DFT code (183 atoms): 293 s on 60 vCPUs (AMD EPYC).", "r²SCAN single point in our DFT code (181 atoms): 127 s on 60 vCPUs (AMD EPYC).", "r²SCAN relaxation in our DFT code (115 atoms): 217 s on 16 vCPUs (AMD EPYC).", "r²SCAN single point in our DFT code (115 atoms): 176 s on 16 vCPUs (AMD EPYC)."]}